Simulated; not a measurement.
{"formula": "TiO2", "space_group": "C2/m", "property": "point defect", "of": {"defect": "Si on Ti's site", "site": ["Ti", "4i", 0.1944, 0, 0.7827]}, "method": {"name": "HSE06 supercell at one k-point, with the atoms held where r²SCAN left them after a search in PBEsol, and corrected for its size", "program": "VASP 6.6.1, with our DFT code for the band gap and the permittivities, and pydefect 0.10.1 for the correction", "known_error": "This sort of defect wasn't checked systematically, but donors' levels deeper than 0.1 eV were 0.3 eV from measured ones on average, and anion vacancies' 0.5 eV."}, "notes": ["An electron that might trap itself beside it wasn't sought.", "The remaining notes are on the crystal's structure and ground state.", "In a wide-gap oxide of Ti, V, Nb, Ta, Mo or W, the gap in r²SCAN is typically 0 to 15% below the measured edge of absorption, by our tests."], "caution": "Some of these results are doubtful; see the notes after them.", "structure": {"cell": {"a": 12.187, "b": 3.733, "c": 6.561, "beta": 107.01}, "sites": [["Ti", "4i", 0.1007, 0, 0.2097], ["Ti", "4i", 0.1944, 0, 0.7827], ["O", "4i", 0.0583, 0, 0.8705], ["O", "4i", 0.133, 0, 0.5036], ["O", "4i", 0.264, 0, 0.1531], ["O", "4i", 0.3615, 0, 0.7942]], "relaxed_in": "r²SCAN", "starting_structure": "a calculated one from the Materials Project"}, "values": {"stable_charges": null, "transition_levels": null}, "ground_state": {"method": "r²SCAN", "program": "our DFT code", "energy_above_hull_meV_per_atom": 0, "magnetic_order": "none"}, "notes_on_the_results": {"notes": ["Charges from +4 to −2 were calculated, in a supercell of 96 atoms whose images lie 9.9 Å apart. There, at one mean-value k-point, away from Γ, VASP relaxed 23 defect structures with PBEsol, and then, with r²SCAN, the best at each charge that the defect held. A relaxation stops, often at its first step in the second functional, once it is predicted to gain under 4 meV more in the first or 8 meV in the second, and that gain is counted. One that runs out of steps may have up to 50 meV left. The size correction (after Kumagai and Oba) uses a static permittivity of 26 to 32 by axis. Of two sites it is on the one that is lowest at a charge of 0, by 0.06 eV in PBEsol. Its other charges were started only there, and on another site its levels may differ.", "VASP then ran HSE06 on five of the defect's structures and on the perfect cell, with the atoms held. Those are the states that were stable in r²SCAN or might become so, and the hybrid hasn't tested any other charge. The valence-band top is the perfect cell's highest level, moved by r²SCAN's step from its k-point to the true top, and the gap of 4.4 eV is HSE06's by our DFT code.", "Its levels in HSE06 aren't settled, since not every run finished soundly.", "Counting from the valence-band top, the study from r²SCAN's energies, in the same gap, has (+4/+3) at 0.12 eV; (+3/0) at 0.97 eV. Not all of that study's levels are settled.", "These further numbers aren't settled. By HSE06's own states, at +3, +2, +1 and 0, (+3/0) lies 1.22 eV above the valence-band top.", "Another form of this crystal is 2 meV per atom lower, so this one may be unstable to a distortion that this supercell can't hold."]}, "run_times": {"this_property": ["Our DFT code, r²SCAN single point (12 atoms, 72 k-points): 7 s on 4 vCPUs (AMD EPYC).", "Our DFT code, HSE06 single point with band energies (12 atoms, 36 k-points, bands at 6 k-points): 52 s on 16 vCPUs (AMD EPYC).", "Our DFT code, r²SCAN single point with band energies (12 atoms, 135 k-points, bands at 4 k-points): 7 s on 4 vCPUs (AMD EPYC).", "Our DFT code, r²SCAN DFPT Γ-point phonons, permittivity and Born charges with their ground state (12 atoms, 72 k-points, further k-points of its own for the field's response): 17 s on 16 vCPUs (AMD EPYC).", "pydefect, finite-size charge corrections, 28 runs: 2 to 4 s each on 4 vCPUs, summing to 64 s.", "Its runs, timed or not, include those on the perfect crystal, and the semilocal search for the defect's structures."]}}